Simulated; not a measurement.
{"formula": "Ba2Au3Ga4Ge", "space_group": "P-4m2", "property": "orbital make-up of the electronic states", "method": {"name": "r²SCAN, with Löwdin's projections of the states", "program": "our DFT code", "known_error": "In our tests on 61 crystals, our DFT code and VASP agreed within 0.05 eV on a centre and 1 point on a share nine times in ten, but another choice of orbitals often changes a share by 10 to 60% of itself, and typically moves a centre by 0.1 eV, or by 0.3 for an early metal's d and 0.7 for a metal's p."}, "notes": ["Our DFT code projects the states on free atoms' orbitals, made orthogonal by Löwdin's method, and our own script averages over energy, so counts and shares are approximate.", "A shell's centre is the mean energy of the middle 80% of its filled states, over all its element's atoms, and its marks are the means around their 10% and 90% points. Its count includes its share of the bonds, so a formally empty shell has one too.", "Energies are from the Fermi level, and states are counted down to −12 eV, or −17 for Ba 5p, Ga 4s, Ga 4p, Ge 4s and Ge 4p. A shell may have gaps between its marks, so its centre is a mean and needn't be a level. Weight in a distant band can pull a mark far out, and the centre too.", "Densities of states are of both spins, and are converged to about 5%, except beside narrow peaks and in dips. Those at the Fermi level are averaged over about 0.1 eV, so beside a steep edge they take in its tail.", "The rest of the states lies in shells that aren't named, such as most elements' outer s, or in no orbital, as between the atoms. Most metals' empty p shells aren't projected on, so their neighbours' counts and shares take in part of that weight.", "The empty d shell of Ba is projected on for the shares, and not for the counts.", "The d shell of Ba is wide enough to take in part of the neighbours' states, so its weight at the Fermi level can be too high.", "These states are calculated without spin–orbit coupling, which would split Au 5d and Ba 5p."], "structure": {"cell": {"a": 4.618, "c": 10.664}, "sites": [["Ba", "2g", 0, 0.5, 0.2494], ["Au", "1a", 0, 0, 0], ["Au", "2g", 0, 0.5, 0.6233], ["Ga", "1c", 0.5, 0.5, 0.5], ["Ga", "1d", 0, 0, 0.5], ["Ga", "2g", 0, 0.5, 0.8709], ["Ge", "1b", 0.5, 0.5, 0]], "relaxed_in": "r²SCAN", "starting_structure": "a calculated one from the Alexandria database"}, "values": {"filled_shells": {"Ba 5p": {"electrons_per_atom": 6.0, "centre_eV": -13.46, "lower_mark_eV": -13.6, "upper_mark_eV": -12.3}, "Au 5d": {"electrons_per_atom": 9.6, "centre_eV": -4.89, "lower_mark_eV": -5.9, "upper_mark_eV": -3.8}, "Ga 4s": {"electrons_per_atom": 1.4, "centre_eV": -6.01, "lower_mark_eV": -9.0, "upper_mark_eV": -1.6}, "Ga 4p": {"electrons_per_atom": 2.4, "centre_eV": -2.96, "lower_mark_eV": -8.2, "upper_mark_eV": -0.3}, "Ge 4s": {"electrons_per_atom": 1.5, "centre_eV": -8.08, "lower_mark_eV": -10.3, "upper_mark_eV": -2.7}, "Ge 4p": {"electrons_per_atom": 2.9, "centre_eV": -3.15, "lower_mark_eV": -7.7, "upper_mark_eV": -0.7}}, "states_at_the_fermi_level_per_eV_per_atom": 0.5, "mean_states_per_eV_per_atom_in_ranges_from_the_fermi_level": {"−1.5 to 0 eV": 0.43, "−0.3 to 0 eV": 0.54, "0 to 0.3 eV": 0.4, "0 to 1.5 eV": 0.35}, "shares_at_the_fermi_level_percent": {"Ga 4p": 44, "Ba 5d": 24, "Ge 4p": 8, "Ga 4s": 6, "Au 5d": 6, "Ge 4s": 1, "the rest": 10}, "states_at_the_fermi_level_per_eV_per_atom_of_its_element": {"Ba 5d": 0.6, "Au 5d": 0.11, "Ga 4s": 0.08, "Ga 4p": 0.55, "Ge 4s": 0.071, "Ge 4p": 0.38}}, "ground_state": {"method": "r²SCAN", "program": "our DFT code", "energy_above_hull_meV_per_atom": 16, "magnetic_order": "none"}, "notes_on_the_results": {"notes": ["Within 1.5 eV of the Fermi level the density of states, per eV and atom and averaged over about 0.1 eV, is highest (0.56) at −0.10 eV. It stays above half of that from −1.68 to +1.08 eV, which reaches beyond those 1.5 eV. Within 1.5 eV of the Fermi level it is lowest (0.25) at +1.20 eV."]}, "run_times": {"this_property": ["Our DFT code, r²SCAN single point with density of states, 2 runs (10 atoms, 256 k-points, 1,372-point k-mesh for the density of states): 34 to 43 s each on 16 vCPUs (AMD EPYC).", "Of these, the runs added for the analysis of the shells (methods run: r²SCAN) used 9.1 vCPU-minutes.", "Of these, the runs added for the analysis of the Fermi level (methods run: r²SCAN) used 11 vCPU-minutes.", "A calculation may also rest on runs that weren't added for it."]}}